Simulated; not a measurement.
{"formula": "FeCr2S4", "space_group": "Fd-3m", "property": "the elastic constants, and the bulk, shear and Young's moduli, in a hybrid", "method": {"name": "small strains in a hybrid, starting from the crystal as relaxed in HSEsol", "program": "dft", "run_in": "HSEsol", "as_run": ["The DFT code strained the relaxed crystal in HSEsol. Its stresses aren't corrected for its coarse k-mesh, since we make no such correction for a magnetic insulator."], "in_general": "The crystal is strained slightly along each independent direction, in the hybrid that relaxed it and its own magnetic order. Each cell's atoms are relaxed on a coarse k-mesh, and r²SCAN's change of stress on a fine one corrects for that, except in a magnetic or correlated insulator, or where a strain nearly closes r²SCAN's gap. The moduli are Hill's means at 0 K. The DFT code relaxes the crystal and each strained cell's atoms, and gives the stresses. Our own scripts combine them and fit the constants."}, "notes": ["The DFT code strained the relaxed crystal in HSEsol. Its stresses aren't corrected for its coarse k-mesh, since we make no such correction for a magnetic insulator."], "values": {"bulk_modulus_in_GPa": 97, "shear_modulus_in_GPa": 41, "Young's_modulus_in_GPa": 108}, "structure": {"origin_choice": 2, "cell": {"a": 9.931}, "sites": [["Fe", "8a", 0.125, 0.125, 0.125], ["Cr", "16d", 0.5, 0.5, 0.5], ["S", "32e", 0.2604, 0.2604, 0.2604]], "relaxed_in": "HSEsol", "starting_structure": "a measured one from the Crystallography Open Database"}, "notes_on_the_results": {"notes": ["Elastic constants in GPa (atoms relaxed under strains of about 1%, averaged over magnetic domains): C₁₁ = 138, C₁₂ = 77.1, C₄₄ = 49.7.", "A polycrystal, by Hill's mean: bulk modulus 97.5 GPa, shear modulus 40.9 GPa, Young's modulus 108 GPa, Poisson's ratio 0.32."]}, "run_times": {"this_calculation": ["HSEsol relaxation in a fixed cell for the elastic constants, 5 runs (14 atoms, 3×3×3 k-mesh, spin-polarised): from 3.7 min (2 steps) to 25 min (5 steps) on 16 vCPUs, summing to 72 min."]}}